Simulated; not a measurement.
{"step": "cyclo[CH(CH2CH3)CH2CH2CH2CH2]* → cyclo[C(CH2CH3)CH2CH2CH2CH2]* + H*", "face": "Mo(110)", "about": "Part of a network of reactions for the thermal atomic layer deposition of Mo on itself. The slab was cut from the crystal at rev-vdW-DF2's lattice (a = 3.149 Å), and is 6.7 Å thick, with its lowest 50% of atoms held. In rev-vdW-DF2's tests of this slab with Cl, CO and an adatom, a finer k-mesh than the energies' moved an energy of adsorption by up to 0.03 eV (1.5%), a wider cell (where the site was the same) by 0.02 eV (0.8%), and more held layers by 0.02 eV (0.9%), where the percentages are of those energies' mean size. ", "method": "Plane-wave PAW DFT in our DFT code. rev-vdW-DF2 made the structures and vibrations, from starts that learned potentials proposed, and r²SCAN+rVV10, optB88-vdW and RPBE are single points on those structures. optB88-vdW is close kin to rev-vdW-DF2, so their agreement shows little, and RPBE has no dispersion, so it binds large fragments too weakly. A star marks what is adsorbed. Each fragment is alone in its cell on a clean face, where a film that grows is crowded and rough. Energies are electronic, with no zero-point energy unless they say so. The slab is Mo64, with its lowest 32 atoms held, in a cell of 1.12 nm² by 25 Å, with a dipole correction. Its k-mesh is 2×2 shifted for structures and 3×3 for energies, which are extrapolated from a Gaussian smearing of 0.2 eV. Each energy had a search for lower electronic states. rev-vdW-DF2's also tested for a magnet, and the other methods have spin only where it found one. Wavenumbers are with the slab held still, so by the reduced mass the stretch of a bond to one of its atoms is too low, by up to about half where that atom is much the lighter. Reactants and products are each at their lowest found, and apart, from runs that aren't among those timed here. Free molecules and solids were relaxed in rev-vdW-DF2 too, in cells and meshes of their own, and each method has one cutoff for them and the slab. Atoms count as bonded within 1.22 times the sum of their covalent radii plus 0.1 Å, and hollows of different stacking aren't told apart.", "search": "The learned potential PET-MAD began 18 scans and 40 guesses with the bonds half made, and refined the lowest, which it also tried at 24 other places. Another learned potential climbed from 32 copies of the lowest tops. DFT tried 4 of the lowest paths, and a lower one may exist. Moves between sites and conformers are taken to be faster than the step. One calculator jumped between all these structures, which is the likely cause of any warning on its trajectory's energy.", "known_errors": ["Against 15 barriers of small molecules on Ru, Rh, Ir and NiAl, derived from measurements (three are those of functionals that match molecular beams, one of them RPBE), the mean absolute error was 0.41 eV (46% of the mean size) in rev-vdW-DF2, 0.50 (55%) in r²SCAN+rVV10, 0.35 (39%) in optB88-vdW and 0.16 (18%) in RPBE. On average rev-vdW-DF2 put the 7 from the gas 0.56 eV (77%) too low, the 5 splittings on the surface 0.29 eV (31%) too low and the 3 recombinations 0.28 eV (22%) too high. In rev-vdW-DF2, 29 differences between them of over 0.2 eV (0.87 on average) were 58% off, and 86% had the right sign. So rev-vdW-DF2 missed our pass mark (0.2 eV and 25%, with differences under 50% off and 85% right in sign). RPBE met it. Trends between faces are barely tested. No measured case had a halogen, a precursor or a large ligand, or was on Mo or a silicide.", "A random 162 steps were searched again on PET-MAD alone, about three times as hard and from another seed. In rev-vdW-DF2 its top was over 0.1 eV lower (about 14% of a typical barrier) in 24, and that much higher in 11. Only 10 of the lower ones were converged saddles that lead to the products, and those were at most 0.5 eV lower.", "As a test of the program alone, VASP made r²SCAN+rVV10 single points on the same structures for 1099 steps of smaller fragments without spin. Its barriers differed from our DFT code's by a mean 0.004 eV (0.6% of their mean size), and by at most 0.03."], "outcome": "The top is a saddle that was converged on DFT's forces, with a negative curvature along its mode. DFT relaxations from its two sides gave the structures before and after it. Those could stop at 0.05 eV/Å, so either may be a shelf and no true minimum.", "top_above_the_reactants_eV": {"rev-vdW-DF2": 0.8, "r²SCAN+rVV10": 0.78, "optB88-vdW": 0.93, "RPBE": 1.19, "range": "0.41 eV, 44% of their mean size (0.15 eV without RPBE)"}, "top_above_the_free_molecule_eV": {"rev-vdW-DF2": 0.03, "r²SCAN+rVV10": -0.11, "optB88-vdW": 0.06, "RPBE": 1.61, "range": "1.72 eV, 380% of their mean size (0.17 eV without RPBE)", "signs": "differ"}, "reaction_energy_eV": {"rev-vdW-DF2": -0.27, "r²SCAN+rVV10": -0.4, "optB88-vdW": -0.08, "RPBE": 0.25, "range": "0.65 eV, 260% of their mean size (0.32 eV without RPBE)", "signs": "differ, but only by RPBE's"}, "rates": {"about": "By transition-state theory, at kT/h over the highest in free energy of the top and the two sides, with no tunnelling, diffusion or count of equivalent paths. Where two fragments meet, a constant is per site, and is to be multiplied by both coverages. The adsorbate's atoms vibrate harmonically on a rigid slab, with imaginary modes and those under 50 cm⁻¹ raised to that, which understates the entropy of what is loosely bound.", "°C": [200, 300, 400], "forward": {"rev-vdW-DF2_zero_point_change_to_the_top_eV": -0.2, "rev-vdW-DF2_prefactor_over_the_top_at_300_°C_per_s": "4.6e+11", "log10_rate_constant_per_s": {"rev-vdW-DF2": [5.2, 6.4, 7.2], "r²SCAN+rVV10": [5.4, 6.5, 7.3], "optB88-vdW": [3.8, 5.2, 6.2], "RPBE": [1.1, 2.9, 4.3], "range": [4.3, 3.6, 3.0], "range_without_RPBE": [1.6, 1.3, 1.1]}}, "backward": {"rev-vdW-DF2_zero_point_change_to_the_top_eV": -0.03, "rev-vdW-DF2_prefactor_over_the_top_at_300_°C_per_s": "1.2e+13", "log10_rate_constant_per_s": {"rev-vdW-DF2": [1.9, 3.9, 5.3], "r²SCAN+rVV10": [0.7, 2.9, 4.5], "optB88-vdW": [2.5, 4.4, 5.7], "RPBE": [3.3, 5.1, 6.3], "range": [2.6, 2.2, 1.8], "range_without_RPBE": [1.8, 1.5, 1.2]}}, "from_the_gas": {"about": "Of an ideal gas that is trapped at every collision, and then either leaves or takes this step, on 15 sites a nm².", "collisions_per_site_and_s_at_10_Pa": [8100.0, 7400.0, 6800.0], "log10_chance_per_collision": {"rev-vdW-DF2": [-3.3, -3.6, -3.7], "r²SCAN+rVV10": [-1.8, -2.3, -2.6], "optB88-vdW": [-3.6, -3.8, -3.9], "RPBE": [-20.1, -17.4, -15.5], "range": [18.3, 15.1, 12.9], "range_without_RPBE": [1.8, 1.5, 1.3]}}}, "in_rev-vdW-DF2": {"apart": {"cyclo[CH(CH2CH3)CH2CH2CH2CH2]*": "no bond to the slab", "cyclo[C(CH2CH3)CH2CH2CH2CH2]*": "C to 1 Mo (×3); H to 1 Mo (×3)", "H*": "H to 3 Mo"}, "along_the_path": {"before": {"eV_against_the_top_on_the_structures_mesh": -0.72, "parting_C8–H9_Å": 1.13, "bonded": "no bond to the slab"}, "top": {"eV_against_the_top_on_the_structures_mesh": 0.0, "parting_C8–H9_Å": 1.56, "bonded": "C to 1 Mo (×2); H to 2 Mo; H to 1 Mo"}, "after": {"eV_against_the_top_on_the_structures_mesh": -0.71, "parting_C8–H9_Å": 2.56, "bonded": "C to 1 Mo (×3); H to 1 Mo (×2); H to 3 Mo"}}, "at_the_top": {"bonds_to_the_slab_Å": {"C8–Mo(s)": [2.5], "H9–Mo(s)": [1.86, 2.07], "C19–Mo(s)": [2.57], "H21–Mo(s)": [1.95]}, "own_bonds_Å": {"C1–C5": 1.52, "C5–C8": 1.52, "C8–C10": 1.54, "C10–C13": 1.53, "C13–C16": 1.53, "C8–C19": 1.49, "C16–C19": 1.53, "C19–H21": 1.22}, "bader_charge_e": -0.41, "bader_charges_e": {"C1": 0.01, "C5": 0.06, "C8": -0.12, "C10": 0.03, "C13": 0.04, "C16": 0.04, "C19": -0.06}, "work_function_eV": {"clean": 4.84, "with_it": 3.74}, "d_band_centre_of_the_bonded_atoms_when_clean_eV": -0.21, "largest_move_of_a_slab_atom_Å": 0.32, "wavenumbers_cm-1": "862i 53 65 76 121 127 163 184 213 234 276 296 371 418 531 596 661 738 763 818 833 855 902 922 945 999 1014 1026 1051 1075 1114 1129 1161 1168 1203 1220 1237 1254 1276 1301 1307 1357 1389 1400 1404 1413 1426 1431 1459 1494 1742 2730 2738 2873 2875 2908 2920 2924 2969 2969 2994 2996 3016", "structure_Å": "C1 0.00 0.00 3.34; H2 -0.93 0.28 3.86; H3 0.84 0.54 3.81; H4 -0.11 0.39 2.31; C5 0.20 -1.51 3.35; H6 -0.65 -2.00 2.86; H7 0.21 -1.86 4.40; C8 1.51 -1.98 2.73; H9 1.59 -1.14 1.42; C10 2.79 -1.38 3.34; H11 2.56 -1.08 4.38; H12 3.13 -0.46 2.82; C13 3.82 -2.50 3.33; H14 4.35 -2.53 2.35; H15 4.62 -2.37 4.08; C16 2.99 -3.77 3.52; H17 2.72 -3.89 4.58; H18 3.49 -4.68 3.18; C19 1.70 -3.46 2.74; H20 0.81 -4.03 3.05; H21 1.90 -3.99 1.65; Mo(s) 1.50 -2.63 0.31; Mo(s) 0.61 -0.01 -0.01"}}, "notes": ["In RPBE the reactant lies above the free molecule at this structure, so that method's rates here mean little.", "No barrier was sought between the gas and its adsorbed state."], "run_times": ["a search for a fragment's poses with the learned potential PET-MAD (85 atoms): 502 s on 16 vCPUs (Intel Xeon).", "a search for a step's saddles with the learned potential PET-MAD (85 atoms): 1,443 s on 16 vCPUs (Intel Xeon).", "rev-vdW-DF2 search for a saddle and its ends in our DFT code, with the learned potential PET-MAD choosing the steps, 2 runs (85 atoms): 720 to 4,968 s each on 16 vCPUs (Intel Xeon).", "rev-vdW-DF2 relaxation of a slab in our DFT code (64 atoms): 29 s on 16 vCPUs (AMD EPYC).", "rev-vdW-DF2 single point on a slab in our DFT code, with a search for lower electronic states, 3 runs (64 to 85 atoms): 20 to 346 s each on 16 vCPUs (AMD EPYC).", "r²SCAN+rVV10 single point on a slab in our DFT code, with a search for lower electronic states, 2 runs (64 to 85 atoms): 166 to 172 s each on 16 vCPUs (AMD EPYC).", "optB88-vdW single point on a slab in our DFT code, with a search for lower electronic states, 2 runs (64 to 85 atoms): 41 to 126 s each on 16 vCPUs (AMD EPYC, Intel Xeon).", "RPBE single point on a slab in our DFT code, with a search for lower electronic states, 2 runs (64 to 85 atoms): 45 to 53 s each on 16 vCPUs (AMD EPYC).", "searches for saddles and their ends with a learned potential, and not DFT (85 atoms): 30 s on one shared H100.", "rev-vdW-DF2 force constants of an adsorbate by finite differences in our DFT code, 4 runs (85 atoms): 492 to 546 s each on 16 vCPUs (AMD EPYC)."]}